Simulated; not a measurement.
{"property": "core-level binding energies and their shifts (XPS)", "surface": "Ir(111), with a quarter layer of O in fcc hollows (2×2)", "species": "N (nitrogen atom), adsorbed whole. It is bonded to 3 Ir of the surface, in a hollow with no atom of the next layer beneath it.", "structure_from": "r²SCAN+rVV10 in our DFT code relaxed it, after a search with a learned potential. It's the lowest structure found in which the adsorbate stays whole, and its reactions, which may lead lower, weren't searched for. In that functional it lies at -4.68 eV from the clean slab and the free adsorbate.", "series": ["Core levels after adsorption of single atoms on Ir(111), with a quarter layer of O in fcc hollows (2×2), changing the element", "Core levels after adsorption of NHx on Ir(111), with a quarter layer of O in fcc hollows (2×2), changing the number of H", "Core levels after adsorption of N on metals with adsorbed O, changing the metal, with its usual cover of O"], "slab": "The slab was cut from the bulk crystal, with 4 atomic layers. The lowest 2 are held at the bulk's places. Here its cell has 64 Ir, 4 O and N in all, on 1.02 nm², which makes 0.98 of the added species per nm².", "definition": "A binding energy is the energy that takes one electron out of that atom's core shell, with the other electrons relaxed and the nuclei held, as in the main line of an X-ray photoelectron spectrum (XPS). It counts from the Fermi level. For a shift from a gas, the clean face's work function is added. A shift is this line less the other, so that a positive one is a higher binding energy. Its initial-state part is the change in the depth of the shell's Kohn–Sham level without a hole, and its final-state part is the rest, which is negative where the hole is better screened. Satellites, multiplets and vibrations are left out.", "method": "Plane-wave PAW DFT in VASP 6.6.1, in r²SCAN, RPBE and PBEsol, all on that one structure, with a cutoff of 450 eV, real-space projectors, Gaussian smearing of 0.15 eV, a shifted 3×3 mesh, and the Coulomb kernel cut off across the vacuum. The PAW files are Ir, O and N_GW. Each energy is the difference of two self-consistent total energies, with and without the hole (ΔSCF). The hole is spherical and has no spin, and the rest of the core is frozen. The runs have no spin. The electron goes to the Fermi level. Our own classical correction, for a charge and its mirror image with the calculated dipole, takes out the repulsion of the hole's periodic images. Charges are Bader's, from critic2, and count the hole's own. They're only a rough guide to a shift, since a hole makes its atom's basin swell, and the border between two atoms of one element moves easily. So a species' gain of Bader electrons overstates what the hole draws from the slab, most of all where its atom is bonded to the surface. A bond here is a distance within about 0.4 Å of the sum of two covalent radii.", "scale": "The calculation gives only differences, so each functional is made to match one measured line of each element, which no shift depends on: N 1s at 405.52 eV in NH3 gas (as given by Jana and Herbert, 2023); Ir 4f7/2 at 60.8 eV from the Fermi level in iridium (as given by the X-Ray Data Booklet).", "known_errors": "Our lab check was on faces of metals, clean and with atoms or small molecules. r²SCAN missed 19 measured shifts of the substrate's own top atoms by 0.07 eV on average, or 20% of their mean size (RPBE by 0.06 eV and PBEsol by 0.06 eV), and by 0.1 at most, and had the right sign in 15 of the 15 of 0.2 eV or more. It missed 34 binding energies by 0.20 eV on average, or 0.05% (RPBE by 0.26 eV and PBEsol by 0.27 eV), and by 0.7 at most. In a change of those from one species or surface to another it missed by 0.29 eV, or 23% of the changes' mean size. That met our own marks. On the molecules by which we chose the PAW files, r²SCAN's shifts differed on average from those of all-electron PySCF, whose whole core relaxes, by 0.04 eV for N (1%; 8 molecules; 0.02 eV in the final-state part alone). No all-electron calculation has tested the frozen core of Ir. In tests on Al, Cu or Ru, a line moved by 0.02 eV on average and 0.07 at most with the holes twice as far apart, at the same coverage (6 holes, in PBEsol); by 0.01 eV on average and 0.02 at most with a finer k-mesh (6 holes, in PBEsol); by 0.04 eV on average and 0.14 at most with a cutoff of 600 eV and exact projectors (6 holes, in r²SCAN). At the top of a tall species the holes' distance moved one by 0.11 eV. No thicker slab of a metal was tested. No shift of a surface species from a free molecule was checked against measurements, and such a one also has the error of the face's vacuum level. The lines are for this coverage, and include the field of the species in the other cells. In three PBEsol tests outside metals, a quarter of the coverage moved a line by 0.14 to 0.37 eV, or 14 to 27% of the species' change to the vacuum level. A line also depends on its structure: bonds 0.02 Å shorter moved one molecule's Hf 4f by 0.22 eV.", "substrate": {"about": "Its own lines are of a hole in a supercell of 64 atoms of the bulk crystal, at the slab's calculated lattice. The scales' crystals have lattices of their own, so even a pure metal's line can differ a little from the one that sets its scale.", "binding_energy_eV": {"Ir 4f7/2": {"r²SCAN": 60.81, "RPBE": 60.81, "PBEsol": 60.81}}, "clean_face's_work_function_eV": {"r²SCAN": 5.71, "RPBE": 5.47, "PBEsol": 5.73}, "work_function_with_the_species_in_r²SCAN_eV": 5.88}, "lines": [{"line": "N 1s", "atom": "N1", "which_is": "N, bonded to 3 Ir of the surface", "atoms_like_it_with_itself": 1, "bond_lengths_ang": {"surface Ir": [1.92, 1.99, 1.99]}, "height_over_the_clean_face's_outermost_heavy_atom_ang": 0.1, "binding_energy_eV": {"r²SCAN": 397.12, "RPBE": 397.23, "PBEsol": 397.44}, "shifts": [{"from": "free NH3's N bonded to 3 H", "eV": {"r²SCAN": -2.69, "RPBE": -2.83, "PBEsol": -2.35}, "initial-state_part_in_r²SCAN_eV": 3.25, "final-state_part_in_r²SCAN_eV": -5.94}], "in_r²SCAN": {"bader_charge_without_and_with_the_hole_e": [-0.66, -0.79], "species'_gain_of_bader_electrons_with_the_hole": 1.13, "correction_for_the_hole's_images_already_included_eV": 0.0}}, {"line": "Ir 4f7/2", "atom": "Ir2", "which_is": "surface Ir bonded to O and 9 Ir, and to N of the species", "atoms_like_it_with_itself": 2, "bond_lengths_ang": {"O": [2.07], "Ir": "2.61 to 2.89", "species N": [1.99]}, "height_over_the_clean_face's_outermost_heavy_atom_ang": -1.1, "binding_energy_eV": {"r²SCAN": 60.99, "RPBE": 60.98, "PBEsol": 60.98}, "shifts": [{"from": "the substrate's own line", "eV": {"r²SCAN": 0.18, "RPBE": 0.17, "PBEsol": 0.17}, "initial-state_part_in_r²SCAN_eV": 0.1, "final-state_part_in_r²SCAN_eV": 0.08}], "in_r²SCAN": {"bader_charge_without_and_with_the_hole_e": [0.42, 0.25], "correction_for_the_hole's_images_already_included_eV": 0.0}}, {"line": "Ir 4f7/2", "atom": "Ir3", "which_is": "surface Ir bonded to 9 Ir, and to N of the species", "atoms_like_it_with_itself": 1, "bond_lengths_ang": {"Ir": "2.70 to 2.79", "species N": [1.92]}, "height_over_the_clean_face's_outermost_heavy_atom_ang": -1.2, "binding_energy_eV": {"r²SCAN": 60.57, "RPBE": 60.57, "PBEsol": 60.57}, "shifts": [{"from": "the substrate's own line", "eV": {"r²SCAN": -0.24, "RPBE": -0.24, "PBEsol": -0.23}, "initial-state_part_in_r²SCAN_eV": -0.33, "final-state_part_in_r²SCAN_eV": 0.09}], "in_r²SCAN": {"bader_charge_without_and_with_the_hole_e": [0.2, 0.04], "correction_for_the_hole's_images_already_included_eV": 0.0}}], "agreement_of_the_functionals": {"shifts_whose_sign_they_agree_on": 3, "shifts_whose_sign_they_disagree_on": 0, "their_mean_span": "0.16 eV, or 16% of the shifts' mean size"}, "clean_face's_top_atoms'_binding_energies_in_r²SCAN_eV": ["Ir bonded to O and 9 Ir, 1.2 Å deep: 60.71", "Ir bonded to 9 Ir, 1.3 Å deep: 60.08", "Ir bonded to 12 Ir, 3.4 Å deep: 60.88"], "structure": {"about": "In Å, with z along the outward normal. The atoms with lines are numbered, and the rest of the species and the slab's nearest atoms follow.", "cell_ang": [[10.844, 0.0, 0.0], [-5.422, 9.391, 0.0], [0.0, 0.0, 18.0]], "atoms": ["N1 0.00 0.00 0.00", "Ir2 -1.46 0.66 -1.18", "Ir3 1.28 0.73 -1.23", "Ir -0.15 -1.60 -1.18", "O -1.43 2.40 -0.06", "Ir -2.81 -1.62 -1.29", "Ir -4.13 0.74 -1.34", "Ir 3.98 0.67 -1.27", "Ir 2.57 3.10 -1.27", "Ir -1.41 -0.82 -3.47", "Ir 2.73 -1.60 -1.26", "Ir -0.02 3.17 -1.27", "Ir 1.30 -0.81 -3.52", "Ir -0.05 1.52 -3.53", "Ir 2.65 1.53 -3.52", "O 1.36 -2.45 -0.06", "Ir -2.77 1.52 -3.51", "Ir -2.84 3.13 -1.28", "O 4.01 2.31 -0.07"]}, "run_times": ["the ground state of a slab in VASP, in PBEsol and then RPBE and then r²SCAN (69 atoms): 1,861 s on 16 vCPUs (AMD EPYC).", "a core hole of a slab in VASP, in PBEsol and then RPBE and then r²SCAN, 3 runs (69 atoms): 1,397 to 2,085 s each on 16 vCPUs (AMD EPYC)."]}